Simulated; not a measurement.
{"fragment": "SiCl2(CH3)2", "formula": "SiC2H6Cl2", "face": "Ir(111)", "about": "Part of a network of reactions for the thermal atomic layer deposition of Ir on itself. The slab was cut from the crystal at rev-vdW-DF2's lattice (a = 3.859 Å), and is 11.1 Å thick, with its lowest 67% of atoms held. In rev-vdW-DF2's tests of this slab with Cl, CO and an adatom, a finer k-mesh than the energies' moved an energy of adsorption by up to 0.02 eV (1.0%), a wider cell (where the site was the same) by 0.05 eV (2.3%), and more held layers by 0.06 eV (2.9%), where the percentages are of those energies' mean size.", "method": "Plane-wave PAW DFT. rev-vdW-DF2 made the structures and vibrations, from starts that learned potentials proposed, and r²SCAN+rVV10, optB88-vdW and RPBE are single points on those structures. optB88-vdW is close kin to rev-vdW-DF2, so their agreement shows little, and RPBE has no dispersion, so it binds large fragments too weakly. A star marks what is adsorbed. Each fragment is alone in its cell on a clean face, where a film that grows is crowded and rough. Energies are electronic, with no zero-point energy unless they say so. The slab is Ir96, with its lowest 64 atoms held, in a cell of 1.03 nm² by 30 Å, with a dipole correction. Its k-mesh is 2×2 shifted for structures and 3×3 shifted for energies, which are extrapolated from a Gaussian smearing of 0.2 eV. Each energy had a search for lower electronic states. rev-vdW-DF2's also tested for a magnet, and the other methods have spin only where it found one. Free molecules and solids were relaxed in rev-vdW-DF2 too, in cells and meshes of their own, and each method has one cutoff for them and the slab. Atoms count as bonded within 1.22 times the sum of their covalent radii plus 0.1 Å, and hollows of different stacking aren't told apart. Wavenumbers are with the slab held still, so by the reduced mass the stretch of a bond to one of its atoms is too low, by up to about half where that atom is much the lighter.", "search": "The learned potential PET-MAD relaxed 112 starts, which were made by bringing the free molecule down onto the face, so a form that lies behind a barrier isn't among them. It then tried 96 changes to the lowest. Another learned potential relaxed 144 more starts. DFT relaxed 5 of the proposed structures.", "known_errors": ["Against 9 binding energies of H, O and small molecules on Ru, Rh and Ir, derived from measurements, the mean absolute error was 0.33 eV (29% of the mean size) in rev-vdW-DF2, 0.49 (43%) in r²SCAN+rVV10, 0.33 (29%) in optB88-vdW and 0.29 (25%) in RPBE. In rev-vdW-DF2, all of them were too strong. RPBE's error is mostly that of NH₃ and two alkanes, which it binds too weakly or not at all. In rev-vdW-DF2, 7 differences between them of over 0.2 eV (0.61 on average) were 25% off, and 100% had the right sign. So rev-vdW-DF2 missed our pass mark (0.2 eV and 25%, with differences under 50% off and 85% right in sign). Trends between faces are barely tested. No measured case had a halogen, a precursor or a large ligand, or was on Mo or a compound.", "A random 75 early fragments were searched again, about three times as hard and from another seed. In rev-vdW-DF2 that found a state over 0.1 eV lower (3% of a mean formation energy) in 6 of them, by at most 0.8 eV. The larger ones among them had had about 50 to 65 starts on PET-MAD, where later ones have 112."], "adsorption_energy_eV": {"reaction": "SiCl2(CH3)2(g) → SiCl2(CH3)2*", "rev-vdW-DF2": -0.57, "r²SCAN+rVV10": -0.76, "optB88-vdW": -0.66, "RPBE": 0.4, "range": "1.16 eV, 194% of their mean size (0.19 eV without RPBE)", "signs": "differ, but only by RPBE's"}, "formation_energy_eV": {"reaction": "2 CH4(g) + SiH4(g) + 2 HCl(g) → SiCl2(CH3)2* + 4 H2(g)", "rev-vdW-DF2": -2.01, "r²SCAN+rVV10": -2.26, "optB88-vdW": -2.15, "RPBE": -0.61, "range": "1.65 eV, 94% of their mean size (0.25 eV without RPBE)", "signs": "agree"}, "desorption": {"about": "Whole, by detailed balance with an ideal gas, assuming that every collision sticks with no barrier, on 15 sites a nm². It may react sooner. The adsorbate's atoms vibrate harmonically on a rigid slab, with imaginary modes and those under 50 cm⁻¹ raised to that, which understates the entropy of what is loosely bound.", "°C": [200, 300, 400], "rev-vdW-DF2_zero_point_change_on_adsorbing_eV": -0.0, "free_energy_of_adsorption_at_10_Pa_eV": {"rev-vdW-DF2": [0.64, 0.88, 1.12], "r²SCAN+rVV10": [0.45, 0.69, 0.93], "optB88-vdW": [0.55, 0.79, 1.03]}, "log10_rate_constant_per_s": {"rev-vdW-DF2": [10.6, 11.5, 12.1], "r²SCAN+rVV10": [8.6, 9.9, 10.7], "optB88-vdW": [9.7, 10.8, 11.5], "range": [2.0, 1.6, 1.4]}, "unbound_at_this_structure_or_too_weakly_bound_for_a_rate_in": ["RPBE"]}, "in_rev-vdW-DF2": {"bonded": "Cl to 1 Ir", "bonds_to_the_slab_Å": {"Cl11–Ir(s)": [2.62]}, "own_bonds_Å": {"C1–Si5": 1.85, "Si5–C6": 1.85, "Si5–Cl10": 2.07, "Si5–Cl11": 2.14}, "bader_charge_e": 0.08, "bader_charges_e": {"C1": -0.77, "Si5": 2.78, "C6": -0.77, "Cl10": -0.74, "Cl11": -0.66}, "work_function_eV": {"clean": 5.75, "with_it": 5.12}, "d_band_centre_of_the_bonded_atoms_when_clean_eV": -2.13, "largest_move_of_a_slab_atom_Å": 0.06, "wavenumbers_cm-1": "30 33 40 59 62 74 146 156 168 174 210 220 222 403 494 671 690 723 795 797 836 1239 1242 1372 1379 1380 1392 2890 2894 2987 2989 3032 3033", "poses_and_their_eV_above_it_on_the_structures_mesh": [["Cl to 1 Ir", 0.0], ["Cl to 1 Ir", 0.03]], "structure_Å": "C1 0.00 0.00 3.66; H2 -0.87 -0.67 3.78; H3 -0.08 0.83 4.39; H4 -0.03 0.43 2.65; Si5 1.59 -0.91 3.93; C6 3.15 0.04 3.67; H7 4.04 -0.60 3.80; H8 3.18 0.47 2.65; H9 3.21 0.88 4.39; Cl10 1.60 -1.76 5.82; Cl11 1.62 -2.63 2.66; Ir(s) 1.61 -2.31 0.06"}, "run_times": ["a search for a fragment's poses with the learned potential PET-MAD (107 atoms): 702 s on 16 vCPUs (AMD EPYC).", "relaxations with a learned potential, and not DFT (107 atoms): 19 s on one shared H100.", "rev-vdW-DF2 relaxation of a slab, 6 runs (96 to 107 atoms): 58 to 510 s each on 16 vCPUs (AMD EPYC, Intel Xeon).", "rev-vdW-DF2 single point on a slab, with a search for lower electronic states, 3 runs (96 to 107 atoms): 37 to 615 s each on 16 vCPUs (AMD EPYC).", "r²SCAN+rVV10 single point on a slab, with a search for lower electronic states, 2 runs (96 to 107 atoms): 276 to 329 s each on 16 vCPUs (AMD EPYC).", "optB88-vdW single point on a slab, with a search for lower electronic states, 2 runs (96 to 107 atoms): 70 to 101 s each on 16 vCPUs (AMD EPYC).", "RPBE single point on a slab, with a search for lower electronic states, 2 runs (96 to 107 atoms): 52 to 159 s each on 16 vCPUs (AMD EPYC, Intel Xeon).", "rev-vdW-DF2 force constants of an adsorbate by finite differences in the DFT code, 2 runs (107 atoms): 725 to 898 s each on 16 vCPUs (AMD EPYC)."]}